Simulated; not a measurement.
{"formula": "TlTa3O6(SeO3)2", "space_group": "P-3m1", "property": "band gap under pressure", "method": {"name": "r²SCAN, from cells of slightly less and more volume with the shape and atoms relaxed, at 0 K", "program": "dft", "known_error": "In our tests of r²SCAN on nine mostly stiff crystals without moments, the gap's dE/d ln V was on average 1.0 eV from the measured one and its dE/dP 7 meV per GPa, though a soft crystal's error per GPa can be many times that."}, "notes": ["The slopes leave out spin–orbit coupling, which can change them.", "The remaining notes are on the crystal's structure and ground state.", "In a wide-gap oxide of Ti, V, Nb, Ta, Mo or W, the gap in r²SCAN is typically 0 to 15% below the measured edge of absorption, by our tests."], "caution": "Some of these results are doubtful; see the notes after them.", "structure": {"cell": {"a": 5.542, "c": 10.209}, "sites": [["Tl", "1a", 0, 0, 0], ["Ta", "1b", 0, 0, 0.5], ["Ta", "2d", "1/3", "2/3", 0.2923], ["Se", "2d", "1/3", "2/3", 0.7616], ["O", "6i", 0.1658, 0.8342, 0.3868], ["O", "6i", 0.4927, 0.5073, 0.838]], "relaxed_in": "r²SCAN", "starting_structure": "a guess, made by putting other elements into another crystal's structure, and relaxing or resizing it with learned potentials"}, "values": {"gap_slope_with_pressure_meV_per_GPa": 18.2, "gap_slope_with_log_volume_eV": -0.83, "least_direct_gap_slope_with_log_volume_eV": -0.73, "hydrostatic_bulk_modulus_GPa": 45.8}, "ground_state": {"method": "r²SCAN", "program": "dft", "energy_above_hull_meV_per_atom": 0, "band_gap_eV": 3.18, "band_gap_with_spin_orbit_eV": 3.09, "magnetic_order": "none"}, "notes_on_the_results": {"notes": ["With 2% less and more volume (steps of 0.02 in ln V), and the shape and atoms relaxed, the pressure changes by +1.03 and −0.80 GPa, which is a bulk modulus of 45.8 GPa. Each 1% of volume changes a by 0.07% and c by 0.86%.", "The r²SCAN gap changes by +17 meV when squeezed and by −16 meV when stretched, so dE/d ln V is −0.83 eV and dE/dP is 18.2 meV per GPa.", "The least direct gap changes by +15 meV when squeezed and by −14 meV when stretched, so its dE/d ln V is −0.73 eV and its dE/dP is 16.0 meV per GPa.", "A slope of under 1 eV in the volume is within the method's error, so even its sign is unsure."]}, "run_times": {"this_property": ["r²SCAN relaxation in a fixed cell, 5 runs (18 atoms, 196 k-points): from 6 s (2 steps) to 19 s (5 steps) on 16 vCPUs, summing to 61 s.", "r²SCAN single point with band energies, 3 runs (18 atoms, 48 k-points, bands at 37 k-points): 7 s each on 4 vCPUs (AMD EPYC), summing to 21 s.", "Together these used 18 vCPU-minutes."]}}